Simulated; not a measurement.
{"formula": "DyAl3Cl12", "space_group": "P3_112", "property": "point defect", "of": {"defect": "Zr on Dy's site"}, "method": {"name": "r²SCAN+rVV10 supercell at one k-point, searched from several starting structures in PBEsol, corrected for its size, and set against HSE06's band edges", "program": "VASP 6.6.1, with our DFT code for the band edges and the permittivity, and pydefect 0.10.1 for the correction"}, "notes": ["Where Zr has a partly filled d or f shell, its levels are less sure, since r²SCAN misplaces such a shell.", "Each charge's spin was chosen at a k-point that splits degenerate levels, and in PBEsol unless another came close there, so a higher one may be the true one. Only the nearest neighbours are listed, so longer bonds may be left out. HSE06 often makes so wide a gap too narrow, by a few tenths of an eV or, in the widest, by over 2 eV, so levels may lie further from one edge or both than is given, and one just inside the true gap may be missed. The edges' error also passes into the formation energies of charged states, and of those with a shallow or localised carrier.", "The remaining notes are on the crystal's structure and ground state.", "Dy is calculated as trivalent, with its 4f electrons held in the core, so their moment and levels are left out. Its PAW file is pslibrary's, regenerated with an added f projector that was set by agreement with VASP.", "The gap in r²SCAN+rVV10 is usually too narrow, but the 4f levels that are left out, above all Pr's and Tb's, can really lie inside a wide gap, and make the real one narrower still."], "caution": "Some of these results are doubtful; see the notes after them.", "structure": {"cell": {"a": 10.331, "c": 15.305}, "sites": [["Dy", "3a", 0.1689, 0.8311, "1/3"], ["Al", "3b", 0.9286, 0.0714, "5/6"], ["Al", "6c", 0.0305, 0.4434, 0.2653], ["Cl", "6c", 0.0092, 0.1754, 0.5147], ["Cl", "6c", 0.0208, 0.4775, 0.6087], ["Cl", "6c", 0.1589, 0.3401, 0.2846], ["Cl", "6c", 0.1616, 0.5028, 0.8041], ["Cl", "6c", 0.2796, 0.1297, 0.3849], ["Cl", "6c", 0.5007, 0.1808, 0.8753]], "relaxed_in": "r²SCAN+rVV10", "starting_structure": "a measured one from the Crystallography Open Database"}, "values": {"host_band_gap_eV": 5.7, "stable_charges": [1, 0, -1], "transition_levels": [{"charges": "+1/0", "above_valence_band_eV": 2.56, "below_conduction_band_eV": 3.15}, {"charges": "0/-1", "above_valence_band_eV": 4.86, "below_conduction_band_eV": 0.84}], "formation_energy_with_fermi_level_at_valence_band_top_eV": {"+1": -2.03, "0": 0.53, "-1": 5.39}, "formation_energy_with_fermi_level_in_mid_gap_eV": 0.53, "growth_for_these_energies": {"favours_the_defect": "most", "chemical_potentials_from_elements_at_0_K_eV": {"Zr": -1.43, "Dy": -3.84}, "in_equilibrium_with": ["the phases into which the crystal would decompose, in its place", "solid DyCl₃ from the Materials Project", "solid ZrCl₂ from the Materials Project", "solid ZrCl₄ from the Materials Project"]}, "unpaired_electrons_outside_4f_shells": {"+1": 0, "0": 1, "-1": 2}, "capture_of_a_carrier": {"charge_before": 1, "captures": "electron", "zero_phonon_line_eV": 3.15, "relaxation_energy_eV": 0.59, "mean_phonon_energy_meV": 40, "huang_rhys_factor": 14.9, "classical_barrier_to_nonradiative_capture_eV": 2.74, "emission_peak_if_radiative_eV": 2.55, "emission_width_at_300_K_eV": 0.45}}, "ground_state": {"method": "r²SCAN+rVV10", "program": "our DFT code", "energy_above_hull_meV_per_atom": 39, "magnetic_order_without_4f_moments": "none"}, "notes_on_the_results": {"notes": ["Charges from +1 to −1 were calculated, in a supercell of 48 atoms whose images lie 10.3 Å apart. There, at one mean-value k-point, away from Γ, VASP relaxed twelve defect structures with PBEsol, and then, with r²SCAN+rVV10, the best at each charge that the defect held. A relaxation stops, often at its first step in the second functional, once it is predicted to gain under 4 meV more in the first or 8 meV in the second, and that gain is counted. One that runs out of steps may have up to 50 meV left. The size correction (after Kumagai and Oba) uses a static permittivity taken as 3.9. In our DFT code's perturbation theory with r²SCAN a polar vibration is too near zero in frequency to fix the permittivity, and that vibration is taken as real and very soft.", "Aligned by the mean electrostatic potential, HSE06's valence-band top lies 0.61 eV below r²SCAN+rVV10's, and its conduction-band bottom 0.33 eV above r²SCAN+rVV10's, whose gap is 4.76 eV with the supercell's settings. The 4f electrons of Dy are held in the core, so any band edge, level or trapping that they would bring is left out. Unless it is said below, a deep level stays put while those edges move, so its depth changes by that edge's shift.", "At a charge of +1, it has 8 Cl at 2.60 to 2.74 Å, where Dy had 8 Cl at 2.72 to 2.86 Å. At a charge of 0, with one unpaired electron and 99% of the atoms' spin on one Zr, it has 8 Cl at 2.65 to 2.77 Å, where Dy had 8 Cl at 2.72 to 2.86 Å. At a charge of −1, with two unpaired electrons and 97% of the atoms' spin on one Zr, it has 7 Cl at 2.68 to 2.80 Å, where Dy had 8 Cl at 2.72 to 2.86 Å (of which 1 Cl is now 3.93 Å away), and lies 0.4 Å off the site.", "The competing phases have Dy only as trivalent, so a real phase with another valence could raise the defect's least cost. These energies put the crystal 39 meV per atom above its competing phases of other formulas, so it is taken as level with them, which narrows the chemical potentials' range or fixes them.", "At a charge of +1 the defect can capture an electron from the conduction-band bottom, which frees 3.15 eV. The atoms then move, by 2.6 amu^½ Å in mass-weighted distance, and give 0.59 eV to phonons, so the emission peaks at 2.55 eV. Of that relaxation, 0.24 eV is the correction for the cell's size, mostly for the ions' polarisation beyond it. The motion and its forces are only those within the cell. By the forces that set off that motion, the phonons' mean energy is 40 meV, and so the Huang–Rhys factor is 15. That makes the band 0.36 eV wide at half its height in the cold, and 0.45 eV at 300 K. The two states' parabolas cross 2.7 eV up, which is the classical barrier to capture without light. Any error in HSE06's gap passes into these energies. Stiff modes rule the phonons' mean energy, so the Huang–Rhys factor is a lower bound. This isn't the light of a transition within Zr's own d or f shells, which wasn't calculated. The electron is taken from its band's edge, though by this method it first traps itself in this crystal, by 0.53 eV, which would lower the zero-phonon line by as much. In our tests in GaN, this method's emission peaks were 0.15 to 0.9 eV too low.", "Cl₂ is taken as no richer than at 1000 K and 1 bar, and all else is at 0 K. With the Fermi level less than 2.03 eV above the valence-band top, or less than 0.31 eV below the conduction-band bottom, its energy is below zero, so it would form until it had pushed the Fermi level back.", "The remaining notes are on the crystal's structure and ground state.", "Its volume ends 5% smaller than in the measured structure from which it began. The calculation leaves out thermal and zero-point expansion."], "on_the_method": {"known_error": "Twenty donors' levels were 0.15 eV from measured ones on average, but the seven deeper than 0.1 eV were 0.4 off and the worst 1.4; formation energies were 0.5 eV off for Schottky and Frenkel pairs, nearly all in halides, and a like calculation of neutral oxygen vacancies was 0.8 eV off."}}, "run_times": {"this_property": ["Our DFT code, r²SCAN single point (48 atoms, 12 k-points): 48 s on 4 vCPUs (AMD EPYC).", "Our DFT code, r²SCAN single point (48 atoms, 48 k-points): 26 s on 16 vCPUs (AMD EPYC).", "Our DFT code, r²SCAN single point with band energies, 3 runs (48 atoms): from 18 s (12 k-points, bands at 3 k-points) to 33 s (12 k-points, bands at 18 k-points) on 16 vCPUs (AMD EPYC), summing to 70 s.", "Our DFT code, HSE06 single point (48 atoms, 3 k-points): 2.0 min on 32 vCPUs (AMD EPYC).", "Our DFT code, r²SCAN DFPT Γ-point phonons, permittivity and Born charges with their ground state (48 atoms, 12 k-points): 90 min on 16 vCPUs (AMD EPYC).", "pydefect, finite-size charge corrections, 12 runs: 2 to 3 s each on 4 vCPUs, summing to 26 s.", "Its runs, timed or not, include those on the perfect crystal, and any on an element, but not those behind its hull of competing phases."]}}